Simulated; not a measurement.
{"series": "infrared bands: dissociative adsorption, as the crystal changes (reaction: AsH₃(g) → AsH₂* + H*; face: (001)-2×1; cover of the other sites: none; site: the two atoms of one dimer)", "what_changes": "the crystal", "about": "These values are gathered from the members' own records, and the series may have further members that aren't given here. A pair of members is compared in the methods that have both. The methods disagree on it if two put it in opposite orders, each by more than any stated margin, and it's otherwise too close to tell if one is within that margin. Signs are counted likewise. A percentage is null where the mean size is within the margin. Agreement between methods doesn't show that they're right.", "quantities": [{"quantity": "the harmonic wavenumber of the mean M–H stretch of MH₂, after the step, in cm⁻¹", "methods_and_checks": ["Plane-wave PAW DFT on slabs in VASP 6.6.1, with each method's force constants at its own minimum, for the atoms around the named group alone. In the quantity's name, M stands for an added group's central atom, A for one of the face's own atoms other than C, N, O or a chalcogen, and Hal for a halogen. A mean is over r²SCAN+rVV10's modes of that motion, by our code's assignment, whatever their phase or intensity, so neither it nor a highest mode need be where a member's band peaks. The other methods' modes are matched to those. Anharmonicity, which these values lack, lowers a stretch of H by about 4%, or more if it's hydrogen-bonded. Against 31 measured bands of groups on semiconductors, r²SCAN+rVV10's wavenumbers (with anharmonicity for stretches of H, and otherwise harmonic) are a median 0.6% off, or 12 cm⁻¹, with 12 too high. 30 are within 6%, and the worst is 7% off. Of 23 differences of 20 cm⁻¹ or more between like bands, 23 have the right sign, and their median error is 30%. That passed our marks, which were a median of 2.5%, nine in ten within 6%, four signs in five, and differences to 50%."], "members": [{"member": "Ge, at the two atoms of one dimer (bare Ge and bare Ge)", "note": "Here it's the mean As–H stretch of AsH₂ on Ge.", "r²SCAN+rVV10": 2140.0, "rev-vdW-DF2": 2040.0, "PBEsol": 2064.0}, {"member": "Si, at the two atoms of one dimer (bare Si and bare Si)", "note": "Here it's the mean As–H stretch of AsH₂ on Si.", "r²SCAN+rVV10": 2130.0, "rev-vdW-DF2": 2036.0, "PBEsol": 2048.0}, {"member": "Si₀.₂₅Ge₀.₇₅, at the two atoms of one dimer (bare Si and bare Si)", "note": "Here it's the mean As–H stretch of AsH₂ on Si.", "r²SCAN+rVV10": 2139.0, "rev-vdW-DF2": 2046.0, "PBEsol": 2070.0}, {"member": "Si₀.₅Ge₀.₅, at the two atoms of one dimer (bare Si and bare Si)", "note": "Here it's the mean As–H stretch of AsH₂ on Si.", "r²SCAN+rVV10": 2135.0, "rev-vdW-DF2": 2046.0, "PBEsol": 2063.0}, {"member": "Si₀.₇₅Ge₀.₂₅, at the two atoms of one dimer (bare Si and bare Si)", "note": "Here it's the mean As–H stretch of AsH₂ on Si.", "r²SCAN+rVV10": 2138.0, "rev-vdW-DF2": 2046.0, "PBEsol": 2061.0}], "agreement": {"margin": 10.0, "all methods": {"on_each_member's_sign": {"agree": 5, "disagree": 0}, "on_each_pair's_order": {"agree": 0, "disagree": 0, "too_close_to_tell": 10}}, "rev-vdW-DF2 against r²SCAN+rVV10": {"on_each_member's_sign": {"agree": 5, "disagree": 0}, "on_each_pair's_order": {"agree": 0, "disagree": 0, "too_close_to_tell": 10}, "mean_difference": -93.6, "mean_absolute_difference_as_percent_of_the_mean_size": 4.4, "mean_absolute_difference_in_changes_between_members_as_percent_of_their_mean_size": null}, "PBEsol against r²SCAN+rVV10": {"on_each_member's_sign": {"agree": 5, "disagree": 0}, "on_each_pair's_order": {"agree": 0, "disagree": 0, "too_close_to_tell": 10}, "mean_difference": -75.2, "mean_absolute_difference_as_percent_of_the_mean_size": 3.5, "mean_absolute_difference_in_changes_between_members_as_percent_of_their_mean_size": null}}}, {"quantity": "the harmonic wavenumber of the mean A–H stretch of AH, after the step, in cm⁻¹", "methods_and_checks": ["Plane-wave PAW DFT on slabs in VASP 6.6.1, with each method's force constants at its own minimum, for the atoms around the named group alone. In the quantity's name, M stands for an added group's central atom, A for one of the face's own atoms other than C, N, O or a chalcogen, and Hal for a halogen. A mean is over r²SCAN+rVV10's modes of that motion, by our code's assignment, whatever their phase or intensity, so neither it nor a highest mode need be where a member's band peaks. The other methods' modes are matched to those. Anharmonicity, which these values lack, lowers a stretch of H by about 4%, or more if it's hydrogen-bonded. Against 31 measured bands of groups on semiconductors, r²SCAN+rVV10's wavenumbers (with anharmonicity for stretches of H, and otherwise harmonic) are a median 0.6% off, or 12 cm⁻¹, with 12 too high. 30 are within 6%, and the worst is 7% off. Of 23 differences of 20 cm⁻¹ or more between like bands, 23 have the right sign, and their median error is 30%. That passed our marks, which were a median of 2.5%, nine in ten within 6%, four signs in five, and differences to 50%."], "members": [{"member": "Ge, at the two atoms of one dimer (bare Ge and bare Ge)", "note": "Here it's the mean Ge–H stretch of GeH on three Ge.", "r²SCAN+rVV10": 2053.0, "rev-vdW-DF2": 1954.0, "PBEsol": 1989.0}, {"member": "Si, at the two atoms of one dimer (bare Si and bare Si)", "note": "Here it's the mean Si–H stretch of SiH on three Si.", "r²SCAN+rVV10": 2164.0, "rev-vdW-DF2": 2085.0, "PBEsol": 2099.0}, {"member": "Si₀.₂₅Ge₀.₇₅, at the two atoms of one dimer (bare Si and bare Si)", "note": "Here it's the mean Si–H stretch of SiH on two Ge and Si.", "r²SCAN+rVV10": 2160.0, "rev-vdW-DF2": 2077.0, "PBEsol": 2092.0}, {"member": "Si₀.₅Ge₀.₅, at the two atoms of one dimer (bare Si and bare Si)", "note": "Here it's the mean Si–H stretch of SiH on Ge and two Si.", "r²SCAN+rVV10": 2161.0, "rev-vdW-DF2": 2080.0, "PBEsol": 2094.0}, {"member": "Si₀.₇₅Ge₀.₂₅, at the two atoms of one dimer (bare Si and bare Si)", "note": "Here it's the mean Si–H stretch of SiH on three Si.", "r²SCAN+rVV10": 2161.0, "rev-vdW-DF2": 2083.0, "PBEsol": 2096.0}], "agreement": {"margin": 10.0, "all methods": {"on_each_member's_sign": {"agree": 5, "disagree": 0}, "on_each_pair's_order": {"agree": 4, "disagree": 0, "too_close_to_tell": 6}}, "rev-vdW-DF2 against r²SCAN+rVV10": {"on_each_member's_sign": {"agree": 5, "disagree": 0}, "on_each_pair's_order": {"agree": 4, "disagree": 0, "too_close_to_tell": 6}, "mean_difference": -84.0, "mean_absolute_difference_as_percent_of_the_mean_size": 3.9, "mean_absolute_difference_in_changes_between_members_as_percent_of_their_mean_size": 20.6}, "PBEsol against r²SCAN+rVV10": {"on_each_member's_sign": {"agree": 5, "disagree": 0}, "on_each_pair's_order": {"agree": 4, "disagree": 0, "too_close_to_tell": 6}, "mean_difference": -65.8, "mean_absolute_difference_as_percent_of_the_mean_size": 3.1, "mean_absolute_difference_in_changes_between_members_as_percent_of_their_mean_size": 4.5}}}, {"quantity": "the harmonic wavenumber of the mean scissor of MH₂, after the step, in cm⁻¹", "methods_and_checks": ["Plane-wave PAW DFT on slabs in VASP 6.6.1, with each method's force constants at its own minimum, for the atoms around the named group alone. In the quantity's name, M stands for an added group's central atom, A for one of the face's own atoms other than C, N, O or a chalcogen, and Hal for a halogen. A mean is over r²SCAN+rVV10's modes of that motion, by our code's assignment, whatever their phase or intensity, so neither it nor a highest mode need be where a member's band peaks. The other methods' modes are matched to those. Anharmonicity, which these values lack, lowers a stretch of H by about 4%, or more if it's hydrogen-bonded. Against 31 measured bands of groups on semiconductors, r²SCAN+rVV10's wavenumbers (with anharmonicity for stretches of H, and otherwise harmonic) are a median 0.6% off, or 12 cm⁻¹, with 12 too high. 30 are within 6%, and the worst is 7% off. Of 23 differences of 20 cm⁻¹ or more between like bands, 23 have the right sign, and their median error is 30%. That passed our marks, which were a median of 2.5%, nine in ten within 6%, four signs in five, and differences to 50%."], "members": [{"member": "Ge, at the two atoms of one dimer (bare Ge and bare Ge)", "note": "Here it's the mean scissor of AsH₂ on Ge.", "r²SCAN+rVV10": 974.0, "rev-vdW-DF2": 941.0, "PBEsol": 930.0}, {"member": "Si, at the two atoms of one dimer (bare Si and bare Si)", "note": "Here it's the mean scissor of AsH₂ on Si.", "r²SCAN+rVV10": 970.0, "rev-vdW-DF2": 939.0, "PBEsol": 926.0}, {"member": "Si₀.₂₅Ge₀.₇₅, at the two atoms of one dimer (bare Si and bare Si)", "note": "Here it's the mean scissor of AsH₂ on Si.", "r²SCAN+rVV10": 972.0, "rev-vdW-DF2": 938.0, "PBEsol": 927.0}, {"member": "Si₀.₅Ge₀.₅, at the two atoms of one dimer (bare Si and bare Si)", "note": "Here it's the mean scissor of AsH₂ on Si.", "r²SCAN+rVV10": 970.0, "rev-vdW-DF2": 937.0, "PBEsol": 926.0}, {"member": "Si₀.₇₅Ge₀.₂₅, at the two atoms of one dimer (bare Si and bare Si)", "note": "Here it's the mean scissor of AsH₂ on Si.", "r²SCAN+rVV10": 969.0, "rev-vdW-DF2": 937.0, "PBEsol": 926.0}], "agreement": {"margin": 10.0, "all methods": {"on_each_member's_sign": {"agree": 5, "disagree": 0}, "on_each_pair's_order": {"agree": 0, "disagree": 0, "too_close_to_tell": 10}}, "rev-vdW-DF2 against r²SCAN+rVV10": {"on_each_member's_sign": {"agree": 5, "disagree": 0}, "on_each_pair's_order": {"agree": 0, "disagree": 0, "too_close_to_tell": 10}, "mean_difference": -32.6, "mean_absolute_difference_as_percent_of_the_mean_size": 3.4, "mean_absolute_difference_in_changes_between_members_as_percent_of_their_mean_size": null}, "PBEsol against r²SCAN+rVV10": {"on_each_member's_sign": {"agree": 5, "disagree": 0}, "on_each_pair's_order": {"agree": 0, "disagree": 0, "too_close_to_tell": 10}, "mean_difference": -44.0, "mean_absolute_difference_as_percent_of_the_mean_size": 4.5, "mean_absolute_difference_in_changes_between_members_as_percent_of_their_mean_size": null}}}]}